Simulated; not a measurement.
{"series": "Guests put into the same voids of amorphous Ta₅₀Si₂₀N₃₀, in which only the guest changes", "guest": "Si", "host": "amorphous Ta₅₀Si₂₀N₃₀", "what": "One extra Si atom, put in turn into each cell's roomiest void and the roomiest that lies 4.5 Å or more from that, and the lowest way that was found out of the place in which it comes to rest. That can be the site of a host atom, which it has pushed away. These are single hops, often uphill or with neighbours moving too, and not a path across the film.", "method": "Plane-wave PAW DFT in our DFT code, in neutral cells at the host's own lattice, with a Gaussian smearing of 0.1 eV and no vibrational terms. r²SCAN relaxed the atoms to about 0.025 eV/Å, and ran climbing-image elastic bands to 0.06, at the one k-point (¼, ¼, ¼) and without the program's default test that a top has only one unstable direction. Its energies are single points with a search for lower electronic states, on a shifted 2×2×2 mesh, with a smooth cutoff centred on 510 eV, and are extrapolated to no smearing. PBEsol and RPBE have the same structures, scaled to the host's volume in that functional, with no relaxation or search of their own, so a very low barrier can come out negative. They start from r²SCAN's state, or for a foreign guest from V to Ni afresh, with a moment on it.", "search": "The learned potential PET-MAD-S 1.6 let the guest fall, up to six times, to any lower state that it found within 2 Å or behind a barrier under 0.3 eV. It then pulled it in up to 16 directions until it rested in a well 2 Å or more away, and relaxed up to six of those paths. r²SCAN ran up to four of the lowest. From r²SCAN's start, another learned potential then made bands to up to 32 points around the guest, and r²SCAN ran up to three of the lowest. Where r²SCAN met a lower start, both searches proposed again from there, for up to six rounds in all. r²SCAN's lowest band from the last start that moves the guest 1.8 Å or more is given, with any that ends in a well preferred.", "definitions": "The solution energy is the cell's with the guest, less the host's and that of an atom of the guest's element. Where the host relaxed to a lower state once the guest was taken out, that state is the reference (host_settled_by_eV). The barrier is the path's top over its start, and the top over the element is the sum of those two. Any settling of the glass along the path counts in its top and end. An element's reference is its crystal, relaxed in each functional: diamond-type Si. A rate is (kT/h) exp(−barrier/kT), with that prefactor assumed, for a guest that is already at the start. It ignores the hop back, and so is no rate of diffusion. Neighbours lie within 0.45 Å of the sum of the two covalent radii. Charges and volumes are Bader's, and are null where the program warned of unstable basins at or beside the guest, and for Be, whose charges proved erratic. Moments are Hirshfeld's, and in a host that is otherwise no magnet a small one on the cell alone may be an artefact. atoms_near lists those within 3.6 Å of the guest, by their x, y and z from it in Å. band is at the one k-point, and gives each image's distance of the guest from its start in Å, and its energy in eV. Of the other bands, an unfinished one was usually stopped as too high, so its top is no saddle, and one to no well ends under 0.05 eV below its top. band's_warnings are the program's own codes. estimated_change_at_a_relaxed_volume_eV comes from the pressures and the bulk modulus, and isn't included in any value.", "lab_check": "This missed its check. It rests on three loose measurements of Cu's activation energy, with a mark of 25% on average. The last probably includes the energy of solution, and our mean top over the element is 58% under it. We found no value that we could use for amorphous Ta–N, Ta–Si–N, Ti–Si–N, W–N or a carbide. In 32 scored cases in metallic glasses the same barrier was on average 53% off, and too low in all. So these single hops' barriers and rates shouldn't be taken for those of long-range diffusion. No solution energy was checked.", "known_errors": "Sites differ, so in nitrides and carbides a case's mean solution energy has a standard error of about 0.24 eV (34% of its typical size), and its mean barrier one of 0.23 eV (18%). In other hosts those are 0.16 eV (26%) and 0.18 eV (16%). A missed path leaves a barrier too high, and a missed site leaves a solution energy too high and usually its barrier too low. A settling of the glass that no run exposed counts as binding, and leaves a solution energy too low. The later rounds of the search lowered the first round's top by over 0.1 eV in 161 of 791 voids. In 5% of hops the motion across the top is chiefly the host's, so the barrier of the guest's own step may differ. In 15 cases, a search twice as hard from another seed moved 90 solution energies by a mean of 0.24 eV (31% of their mean size): 22 down and 14 up by over 0.1 eV, and at worst by 2.0. It moved 88 barriers by a mean of 0.29 eV (22% of their mean size): 22 down and 24 up by over 0.1 eV, and at worst by 2.5. It moved those 15 cases' mean barriers by a mean of 0.16 eV (12% of their mean size). Going from the one k-point to the mesh moved 1309 barriers of voids and vacancies by a mean of 0.05 eV (5% of their mean size), and a 3×3×3 mesh then moved 16 voids' barriers by a mean of 0.02 eV (1% of their mean size). VASP's r²SCAN, on the same structures, differed from 23 barriers by a mean of 0.005 eV (0.5% of their mean size). The test of a top's order left 13 voids' barriers unchanged, 12 of them in metallic glasses. Three more, in trial cells of nitrides, gave no comparison, as the repeat found a lower start. No larger cell was tried.", "the_host": {"cells": "3 periodic cells with no surface, chosen from four or five for a low energy and no strong Bragg peak, though so small a cell can be partly ordered or demixed. Learned potentials quenched them from the melt (NEP89, under 1 GPa, at about 9, 30 and 100 K/ps), with springs to keep hot anions from pairing. The learned PET-MAD-S 1.6 annealed each briefly and kept whichever of 750 or more local disturbances, swaps of unlike atoms among them, lowered it, and r²SCAN relaxed it to about zero stress. Such a glass can still settle further, and a deposited film can be more porous, less pure or crystalline.", "atoms_in_a_cell": {"N": 33, "Si": 22, "Ta": 55}, "in_r²SCAN_without_spin": {"density_g_cm3": 12.28, "one_cell's_rough_bulk_modulus_GPa": 220, "states_at_the_Fermi_level_per_eV_and_atom": 0.37, "mean_Bader_charges_e": {"N": -1.72, "Si": -0.85, "Ta": 1.37}}}, "over_the_voids": {"solution_energy_eV": {"count": 6, "mean": {"PBEsol": 0.42, "RPBE": 0.62}, "r²SCAN's_range": [-0.46], "r²SCAN's_standard_error": 0.32, "methods'_agreement_beyond_0.05_eV": {"on_each_member's_sign": {"agree": 5, "disagree": 0, "too_close_to_tell": 1}, "on_each_pair's_order": {"agree": 15, "disagree": 0}}}, "barrier_eV": {"count": 6, "mean": {"r²SCAN": 1.37, "PBEsol": 1.34, "RPBE": 1.24}, "r²SCAN's_range": [0.87, 1.92], "r²SCAN's_standard_error": 0.14, "methods'_agreement_beyond_0.05_eV": {"on_each_member's_sign": {"agree": 6, "disagree": 0}, "on_each_pair's_order": {"agree": 13, "disagree": 2}}}, "top_over_the_element_eV": {"count": 6, "mean": {"r²SCAN": 2.06, "PBEsol": 1.76, "RPBE": 1.86}, "r²SCAN's_range": [1.28], "r²SCAN's_standard_error": 0.23, "methods'_agreement_beyond_0.05_eV": {"on_each_member's_sign": {"agree": 6, "disagree": 0}, "on_each_pair's_order": {"agree": 11, "disagree": 1, "too_close_to_tell": 3}}}}, "voids": [{"cell": 1, "solution_energy_eV": {"r²SCAN": -0.04, "PBEsol": -0.27, "RPBE": -0.02}, "barrier_eV": {"r²SCAN": 1.32, "PBEsol": 1.27}, "top_over_the_element_eV": {"r²SCAN": 1.28, "PBEsol": 1.0, "RPBE": 1.19}, "end_over_start_eV": {"r²SCAN": 0.97, "PBEsol": 1.0, "RPBE": 0.94}, "log10_of_the_hop's_rate_per_s": {"100 °C": {"r²SCAN": -4.9, "PBEsol": -4.3, "RPBE": -3.5, "spread": 1.4}, "400 °C": {"r²SCAN": 3.3, "PBEsol": 3.6, "RPBE": 4.1, "spread": 0.8}}, "in_r²SCAN": {"start's_distance_from_the_void_Å": 0.6, "at_the_start": {"neighbours": {"Si": {"count": 3, "shortest_Å": 2.44, "mean_Å": 2.46}, "Ta": {"count": 4, "shortest_Å": 2.58, "mean_Å": 2.64}}, "charge_e": -0.64, "volume_Å³": 16.5, "moment_μB": 0.0, "atoms_near": "Si 1.25 1.15 1.76; Si -0.65 -0.55 -2.30; Si -1.63 -1.78 0.64; Ta 0.69 -1.56 1.93; Ta 1.83 0.55 -1.77; Ta -1.64 0.56 1.97; Ta -0.07 2.76 0.00; Si 2.65 -1.08 0.13; N -1.69 2.23 -1.34; N 1.02 2.55 -1.82; N -1.76 2.65 1.38"}, "host_atoms_displaced_over_1_Å_at_the_start": {}, "rise_in_the_cell's_pressure_on_insertion_GPa": 1.35, "estimated_change_at_a_relaxed_volume_eV": {"solution_energy": -0.03, "barrier": -0.02}, "at_the_top": {"neighbours": {"Si": {"count": 3, "shortest_Å": 2.23, "mean_Å": 2.31}, "Ta": {"count": 4, "shortest_Å": 2.8, "mean_Å": 2.95}}, "charge_e": -0.56, "volume_Å³": 17.5, "moment_μB": 0.0}, "moving_most_across_the_top": "the guest", "at_the_end": {"neighbours": {"Si": {"count": 4, "shortest_Å": 2.26, "mean_Å": 2.35}, "Ta": {"count": 4, "shortest_Å": 2.65, "mean_Å": 2.87}}, "charge_e": null, "moment_μB": 0.0}, "jump_Å": 2.55, "neighbours_left_behind": 4, "other_atoms_that_moved_over_1_Å": [], "band": [[0.0, 0.0], [0.3, 0.19], [1.0, 0.81], [1.5, 0.98], [1.9, 1.28], [2.3, 1.14], [2.5, 1.03]], "other_bands'_tops_eV": ["1.52", "1.40 (unfinished)", "1.61 (unfinished)", "2.52 (unfinished)"], "moved_with_spin": false, "rise_in_the_cell's_pressure_from_start_to_top_GPa": 0.26}}, {"cell": 1, "took_the_site_of_a_host_atom": "N", "solution_energy_eV": {"r²SCAN": 1.02, "PBEsol": 0.81, "RPBE": 0.85}, "barrier_eV": {"r²SCAN": 1.38, "PBEsol": 1.59, "RPBE": 1.27}, "top_over_the_element_eV": {"r²SCAN": 2.4, "PBEsol": 2.39, "RPBE": 2.12}, "end_over_start_eV": {"r²SCAN": 1.14, "PBEsol": 1.35, "RPBE": 1.07}, "log10_of_the_hop's_rate_per_s": {"100 °C": {"r²SCAN": -5.7, "PBEsol": -8.5, "RPBE": -4.3, "spread": 4.2}, "400 °C": {"r²SCAN": 2.8, "PBEsol": 1.3, "RPBE": 3.6, "spread": 2.3}}, "in_r²SCAN": {"start's_distance_from_the_void_Å": 1.8, "at_the_start": {"neighbours": {"Si": {"count": 1, "shortest_Å": 2.65, "mean_Å": 2.65}, "Ta": {"count": 5, "shortest_Å": 2.46, "mean_Å": 2.56}}, "charge_e": -0.92, "volume_Å³": 18.6, "moment_μB": 0.0}, "host_atoms_displaced_over_1_Å_at_the_start": {"N": 2}, "rise_in_the_cell's_pressure_on_insertion_GPa": 2.69, "estimated_change_at_a_relaxed_volume_eV": {"solution_energy": -0.14, "barrier": -0.13}, "at_the_top": {"neighbours": {"Si": {"count": 1, "shortest_Å": 2.39, "mean_Å": 2.39}, "Ta": {"count": 6, "shortest_Å": 2.5, "mean_Å": 2.76}}, "charge_e": -0.95, "volume_Å³": 19.3, "moment_μB": 0.0, "atoms_near": "Si -0.46 -1.52 -1.78; Ta -0.69 0.53 2.34; Ta 1.26 2.15 0.22; Ta 1.36 0.43 -2.13; Ta -1.73 -1.90 0.53; Ta -1.14 2.30 -1.88; Ta 2.43 0.22 2.11; N -1.60 -1.37 2.55; Ta 0.41 -2.21 2.50; Ta -3.03 1.40 0.57; Si 2.55 -2.04 1.01; N -0.39 -3.36 0.96; N -0.12 1.18 -3.34"}, "moving_most_across_the_top": "the guest", "at_the_end": {"neighbours": {"Si": {"count": 2, "shortest_Å": 2.52, "mean_Å": 2.55}, "Ta": {"count": 6, "shortest_Å": 2.6, "mean_Å": 2.7}}, "charge_e": -0.8, "volume_Å³": 18.0, "moment_μB": 0.0}, "jump_Å": 2.64, "neighbours_left_behind": 3, "other_atoms_that_moved_over_1_Å": ["Si 2.5", "Si 1.6"], "band": [[0.0, 0.0], [0.5, 0.14], [0.9, 0.41], [1.3, 0.25], [1.4, 0.28], [1.5, 0.71], [1.6, 1.19], [1.6, 1.25], [1.6, 1.15], [2.0, 1.4], [2.6, 1.14]], "other_bands'_tops_eV": ["2.19", "2.48 (unfinished)", "2.58 (unfinished)", "2.81 (unfinished)", "3.01 (unfinished)"], "moved_with_spin": false, "rise_in_the_cell's_pressure_from_start_to_top_GPa": 0.98}}, {"cell": 2, "doubts": ["Some of these results are doubtful; see the notes after them."], "solution_energy_eV": {"r²SCAN": -0.46, "PBEsol": -0.76, "RPBE": -0.4}, "barrier_eV": {"r²SCAN": 1.92, "PBEsol": 1.76}, "top_over_the_element_eV": {"r²SCAN": 1.46, "PBEsol": 1.0, "RPBE": 1.31}, "end_over_start_eV": {"PBEsol": 1.76, "RPBE": 1.54}, "log10_of_the_hop's_rate_per_s": {"100 °C": {"r²SCAN": -13.1, "PBEsol": -10.8, "RPBE": -10.2, "spread": 2.9}, "400 °C": {"r²SCAN": -1.2, "PBEsol": 0.0, "RPBE": 0.4, "spread": 1.6}}, "host_settled_by_eV": {"r²SCAN": 1.34}, "in_r²SCAN": {"start's_distance_from_the_void_Å": 1.0, "at_the_start": {"neighbours": {"N": {"count": 1, "shortest_Å": 1.82, "mean_Å": 1.82}, "Si": {"count": 2, "shortest_Å": 2.53, "mean_Å": 2.56}, "Ta": {"count": 5, "shortest_Å": 2.51, "mean_Å": 2.64}}, "charge_e": 0.16, "volume_Å³": 13.6, "moment_μB": 0.0, "atoms_near": "N 1.80 0.07 -0.19; Ta 1.25 2.06 0.70; Si -0.28 -2.01 1.51; Ta -1.60 -1.70 -0.99; Ta -0.76 0.58 2.40; Si -0.18 2.11 -1.50; Ta 1.20 -1.20 -2.01; Ta 2.18 -0.80 1.85; N -0.65 2.50 1.55; N -2.71 0.20 -1.41; N -0.59 -1.41 -2.92; N 2.43 1.17 2.32; Ta -1.65 0.37 -3.13; Ta -3.54 0.16 0.38; N 2.29 -2.56 -1.00"}, "host_atoms_displaced_over_1_Å_at_the_start": {"N": 1, "Si": 1, "Ta": 1}, "rise_in_the_cell's_pressure_on_insertion_GPa": 0.96, "estimated_change_at_a_relaxed_volume_eV": {"solution_energy": 0.01, "barrier": -0.03}, "at_the_top": {"neighbours": {"N": {"count": 1, "shortest_Å": 1.82, "mean_Å": 1.82}, "Si": {"count": 1, "shortest_Å": 2.24, "mean_Å": 2.24}, "Ta": {"count": 5, "shortest_Å": 2.57, "mean_Å": 2.76}}, "charge_e": 0.15, "volume_Å³": 14.0, "moment_μB": 0.0}, "moving_most_across_the_top": "the guest", "at_the_end": {"neighbours": {"N": {"count": 2, "shortest_Å": 1.74, "mean_Å": 1.77}, "Si": {"count": 1, "shortest_Å": 2.31, "mean_Å": 2.31}, "Ta": {"count": 4, "shortest_Å": 2.66, "mean_Å": 2.73}}, "charge_e": 1.15, "volume_Å³": 10.8, "moment_μB": 0.0}, "jump_Å": 2.32, "neighbours_left_behind": 5, "other_atoms_that_moved_over_1_Å": ["Si 1.3"], "band": [[0.0, 0.0], [0.1, 0.4], [0.5, 0.7], [1.0, 1.29], [1.6, 1.89], [2.2, 1.61], [2.3, 1.65]], "band's_warnings": ["neb_end_point"], "other_bands'_tops_eV": ["1.89", "1.89", "1.89", "2.75", "2.35 (unfinished)", "2.75 (unfinished)"], "moved_with_spin": false, "rise_in_the_cell's_pressure_from_start_to_top_GPa": 0.81}, "notes_on_the_results": {"doubts": ["The host settled by 1.3 eV around this guest, so its cell is no longer quite the one that other guests met."]}}, {"cell": 2, "took_the_site_of_a_host_atom": "Si", "solution_energy_eV": {"r²SCAN": 0.72, "PBEsol": 0.45, "RPBE": 0.55}, "barrier_eV": {"r²SCAN": 1.55, "PBEsol": 1.47, "RPBE": 1.44}, "top_over_the_element_eV": {"r²SCAN": 2.27, "PBEsol": 1.92, "RPBE": 1.98}, "end_over_start_eV": {"r²SCAN": -0.11, "RPBE": -0.06}, "log10_of_the_hop's_rate_per_s": {"100 °C": {"r²SCAN": -8.1, "PBEsol": -7.0, "RPBE": -6.5, "spread": 1.6}, "400 °C": {"r²SCAN": 1.5, "PBEsol": 2.1, "RPBE": 2.4, "spread": 0.9}}, "in_r²SCAN": {"start's_distance_from_the_void_Å": 2.2, "at_the_start": {"neighbours": {"Si": {"count": 2, "shortest_Å": 2.41, "mean_Å": 2.48}, "Ta": {"count": 6, "shortest_Å": 2.72, "mean_Å": 2.79}}, "charge_e": -0.81, "volume_Å³": 18.6, "moment_μB": 0.0, "atoms_near": "Si 0.73 1.39 -1.83; Si -1.70 -0.05 1.91; Ta 1.78 -1.17 -1.69; Ta -1.33 -1.82 -1.54; Ta 0.52 0.73 2.64; Ta -2.62 0.95 -0.22; Ta 0.03 2.85 0.18; Ta 1.81 -1.79 1.30; Si -0.28 -1.75 2.71; N 1.40 2.48 1.64; N 2.39 -0.03 2.37; Si -2.79 -1.92 0.73; N -2.05 2.84 0.63"}, "host_atoms_displaced_over_1_Å_at_the_start": {"Si": 1}, "rise_in_the_cell's_pressure_on_insertion_GPa": 2.16, "estimated_change_at_a_relaxed_volume_eV": {"solution_energy": -0.1, "barrier": -0.05}, "at_the_top": {"neighbours": {"Si": {"count": 2, "shortest_Å": 2.5, "mean_Å": 2.57}, "Ta": {"count": 6, "shortest_Å": 2.63, "mean_Å": 2.75}}, "charge_e": -0.8, "volume_Å³": 18.7, "moment_μB": 0.0}, "moving_most_across_the_top": "Si, 2.6 Å from the guest", "at_the_end": {"neighbours": {"N": {"count": 1, "shortest_Å": 1.81, "mean_Å": 1.81}, "Si": {"count": 2, "shortest_Å": 2.51, "mean_Å": 2.54}, "Ta": {"count": 7, "shortest_Å": 2.47, "mean_Å": 2.73}}, "charge_e": 0.02, "volume_Å³": 12.9, "moment_μB": 0.0}, "jump_Å": 2.27, "neighbours_left_behind": 3, "other_atoms_that_moved_over_1_Å": ["Si 2.7", "Ta 1.4", "Si 1.3"], "band": [[0.0, 0.0], [0.4, 0.6], [1.1, 1.36], [1.3], [1.7, 1.03], [1.8, 0.66], [1.7, 0.67], [1.8, 1.05], [2.0, 0.84], [2.2, 0.26], [2.3, 0.08]], "other_bands'_tops_eV": ["2.15", "2.12 (unfinished)", "2.15 (unfinished)", "2.15 (unfinished)", "2.62 (unfinished)"], "moved_with_spin": false, "rise_in_the_cell's_pressure_from_start_to_top_GPa": 0.47}}, {"cell": 3, "solution_energy_eV": {"r²SCAN": 1.38, "PBEsol": 0.89, "RPBE": 1.26}, "barrier_eV": {"r²SCAN": 0.87, "PBEsol": 1.03, "RPBE": 0.87}, "top_over_the_element_eV": {"r²SCAN": 2.25, "PBEsol": 1.92, "RPBE": 2.13}, "end_over_start_eV": {"r²SCAN": 0.05, "PBEsol": 0.3, "RPBE": 0.01}, "log10_of_the_hop's_rate_per_s": {"100 °C": {"r²SCAN": 1.1, "PBEsol": -1.0, "RPBE": 1.1, "spread": 2.1}, "400 °C": {"r²SCAN": 6.6, "PBEsol": 5.4, "RPBE": 6.6, "spread": 1.2}}, "in_r²SCAN": {"start's_distance_from_the_void_Å": 1.0, "at_the_start": {"neighbours": {"N": {"count": 1, "shortest_Å": 1.82, "mean_Å": 1.82}, "Si": {"count": 1, "shortest_Å": 2.48, "mean_Å": 2.48}, "Ta": {"count": 6, "shortest_Å": 2.62, "mean_Å": 2.76}}, "charge_e": 0.33, "volume_Å³": 13.2, "moment_μB": 0.0, "atoms_near": "N -1.67 0.46 0.56; N -0.55 -2.23 0.71; Si 1.31 1.48 -1.51; Ta 0.94 -2.30 -0.84; Ta -1.31 2.10 -0.87; Ta -0.32 -0.11 -2.70; Si 2.72 -0.44 -0.15; Ta 0.56 -1.43 2.31; Ta -0.71 1.11 2.48; Ta -2.29 -1.40 1.38; N 1.37 0.46 2.67; N -2.16 0.72 -2.08; N -1.39 -0.89 3.02; Si -1.51 -2.29 -2.11"}, "host_atoms_displaced_over_1_Å_at_the_start": {"Si": 2}, "rise_in_the_cell's_pressure_on_insertion_GPa": 1.59, "estimated_change_at_a_relaxed_volume_eV": {"solution_energy": -0.06, "barrier": -0.03}, "at_the_top": {"neighbours": {"N": {"count": 1, "shortest_Å": 1.86, "mean_Å": 1.86}, "Si": {"count": 1, "shortest_Å": 2.33, "mean_Å": 2.33}, "Ta": {"count": 4, "shortest_Å": 2.44, "mean_Å": 2.49}}, "charge_e": 0.02, "volume_Å³": 14.0, "moment_μB": 0.0, "atoms_near": "N -1.65 -0.84 0.10; Si 1.11 -0.47 -2.00; Ta -1.64 0.49 -1.73; Ta 1.85 0.65 1.47; Ta -0.99 -0.51 2.21; Ta 1.28 1.98 -1.12; N 1.25 -1.32 2.05; Ta -0.40 3.03 1.26; Si 2.58 -2.07 -0.79; N 1.77 2.83 0.74; Si -0.98 3.05 -1.36; Si -2.65 1.57 1.63"}, "moving_most_across_the_top": "the guest", "at_the_end": {"neighbours": {"Si": {"count": 2, "shortest_Å": 2.37, "mean_Å": 2.39}, "Ta": {"count": 5, "shortest_Å": 2.48, "mean_Å": 2.57}}, "charge_e": -0.79, "volume_Å³": 15.8, "moment_μB": 0.0}, "jump_Å": 3.34, "neighbours_left_behind": 6, "other_atoms_that_moved_over_1_Å": [], "band": [[0.0, 0.0], [0.3, 0.16], [0.8, 0.42], [1.3, 0.75], [1.7, 0.94], [2.2, 0.8], [2.7, 0.58], [3.0, 0.21], [3.3, 0.05]], "other_bands'_tops_eV": ["0.94", "1.32", "1.18 (unfinished)"], "moved_with_spin": false, "rise_in_the_cell's_pressure_from_start_to_top_GPa": 0.41}}, {"cell": 3, "took_the_site_of_a_host_atom": "Si", "solution_energy_eV": {"PBEsol": 1.39, "RPBE": 1.5}, "barrier_eV": {"PBEsol": 0.93, "RPBE": 0.92}, "top_over_the_element_eV": {"PBEsol": 2.33, "RPBE": 2.41}, "end_over_start_eV": {"PBEsol": -0.46, "RPBE": -0.25}, "log10_of_the_hop's_rate_per_s": {"100 °C": {"r²SCAN": -3.4, "PBEsol": 0.3, "RPBE": 0.5, "spread": 3.9}, "400 °C": {"r²SCAN": 4.1, "PBEsol": 6.2, "RPBE": 6.3, "spread": 2.2}}, "in_r²SCAN": {"start's_distance_from_the_void_Å": 1.9, "at_the_start": {"neighbours": {"N": {"count": 1, "shortest_Å": 1.88, "mean_Å": 1.88}, "Si": {"count": 1, "shortest_Å": 2.32, "mean_Å": 2.32}, "Ta": {"count": 7, "shortest_Å": 2.5, "mean_Å": 2.89}}, "charge_e": null, "moment_μB": 0.0}, "host_atoms_displaced_over_1_Å_at_the_start": {"Si": 1}, "rise_in_the_cell's_pressure_on_insertion_GPa": 1.97, "estimated_change_at_a_relaxed_volume_eV": {"solution_energy": -0.09, "barrier": -0.01}, "at_the_top": {"neighbours": {"Si": {"count": 3, "shortest_Å": 2.33, "mean_Å": 2.35}, "Ta": {"count": 6, "shortest_Å": 2.57, "mean_Å": 2.76}}, "charge_e": -0.69, "volume_Å³": 16.0, "moment_μB": 0.0, "atoms_near": "Si -0.29 2.21 0.69; Si -0.50 0.86 -2.13; Si 1.37 -0.72 1.78; Ta 1.16 -2.29 -0.20; Ta -1.12 -1.61 1.77; Ta -2.47 0.80 0.59; Ta 1.67 1.77 -1.16; Ta -1.52 -1.61 -1.65; Ta -0.29 0.86 3.11; N 0.33 -2.53 -2.14; N 0.30 3.43 -0.47; N 0.42 2.78 2.21; N -3.06 -0.99 1.56"}, "moving_most_across_the_top": "Si, 2.4 Å from the guest", "at_the_end": {"neighbours": {"Si": {"count": 1, "shortest_Å": 2.3, "mean_Å": 2.3}, "Ta": {"count": 6, "shortest_Å": 2.44, "mean_Å": 2.61}}, "charge_e": -0.83, "volume_Å³": 16.1, "moment_μB": 0.0}, "jump_Å": 3.89, "neighbours_left_behind": 8, "other_atoms_that_moved_over_1_Å": ["Si 1.8", "Si 1.2"], "band": [[0.0, 0.0], [0.1, 0.03], [0.6, 0.49], [1.2, 1.15], [1.7, 0.89], [1.9, 0.89], [2.2, 1.21], [2.5, 0.92], [3.1, 0.46], [3.6, 0.49], [3.9, 0.1]], "other_bands'_tops_eV": ["1.29", "1.32", "1.32", "1.47 (unfinished)", "1.49 (unfinished)"], "moved_with_spin": false, "rise_in_the_cell's_pressure_from_start_to_top_GPa": 0.14}}], "run_times": ["a search for paths on the learned potential PET-MAD-S 1.6 (111 atoms): 2,046 s on 16 vCPUs (AMD EPYC).", "r²SCAN relaxations and elastic bands in our DFT code, for a guest in a void, 12 runs (111 atoms): 1,323 to 3,667 s each on 16 vCPUs (AMD EPYC, AMD EPYC 9755, Intel Xeon, Intel Xeon 6975P-C, Intel Xeon Platinum 8259CL).", "searches for saddles and their ends with a learned potential, and not DFT, 9 runs (111 atoms): 55 to 115 s each on one shared H100.", "r²SCAN relaxations and elastic bands in our DFT code, for a guest in a void, 5 runs (111 atoms): 57 to 122 s each on one H100.", "searches for lower electronic states, and single points in r²SCAN, PBEsol and RPBE, in our DFT code, 3 runs (111 atoms): 113 to 127 s each on one H100.", "a search for paths on the learned potential PET-MAD-S 1.6, 2 runs (111 atoms): 1,626 to 2,161 s each on 4 vCPUs (AMD EPYC).", "searches for lower electronic states, and single points in r²SCAN, PBEsol and RPBE, in our DFT code, 4 runs (110 to 111 atoms): 2,307 to 7,221 s each on 16 vCPUs (AMD EPYC, AMD EPYC 9755, Intel Xeon).", "r²SCAN relaxation of an element's crystal in our DFT code (2 atoms): 6 s on 8 vCPUs (AMD EPYC).", "PBEsol relaxation of an element's crystal in our DFT code (2 atoms): 5 s on 8 vCPUs (AMD EPYC).", "RPBE relaxation of an element's crystal in our DFT code (2 atoms): 6 s on 8 vCPUs (AMD EPYC).", "searches for lower electronic states, and single points in r²SCAN, PBEsol and RPBE, in our DFT code, 3 runs (110 atoms): 40 to 50 s each on one H200."]}